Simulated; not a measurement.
{"formula": "Sr2Mg4Ge3Si", "space_group": "P-4m2", "property": "electric field gradients and quadrupole couplings", "method": {"name": "r²SCAN", "program": "dft", "known_error": "In our tests on 74 crystals, 83 quadrupole couplings of various elements lay typically 10% from the measured ones, and within 25% four times in five, though small ones can be far off."}, "notes": ["The gradients are for atoms at rest. Vzz is the tensor's principal value of largest size. A coupling is the size of eQVzz/h, for the isotope's tabulated quadrupole moment Q (Stone, IAEA, INDC(NDS)-0833, 2021). A site's number counts its element's sites in the structure's order."], "caution": "Some of these results are doubtful; see the notes after them.", "values": {"sites": {"Sr": {"Vzz_1e21_V_per_m2": 1.76, "asymmetry": 0.11, "isotope": "87Sr", "quadrupole_coupling_size_MHz": 13.0, "highest_NQR_line_MHz": 2.16}, "Mg1": {"Vzz_1e21_V_per_m2": -0.06, "asymmetry": 0.0, "Vzz_axis": "along c", "isotope": "25Mg", "quadrupole_coupling_size_MHz": 0.307, "highest_NQR_line_MHz": 0.092}, "Mg2": {"Vzz_1e21_V_per_m2": -0.06, "asymmetry": 0.0, "Vzz_axis": "along c", "isotope": "25Mg", "quadrupole_coupling_size_MHz": 0.297, "highest_NQR_line_MHz": 0.089}, "Mg3": {"Vzz_1e21_V_per_m2": -1.09, "asymmetry": 0.26, "Vzz_axis": "along c (towards a neighbouring Ge)", "isotope": "25Mg", "quadrupole_coupling_size_MHz": 5.23, "highest_NQR_line_MHz": 1.55}, "Ge1": {"Vzz_1e21_V_per_m2": -17.9, "asymmetry": 0.0, "isotope": "73Ge", "quadrupole_coupling_size_MHz": 84.9, "highest_NQR_line_MHz": 14.2}, "Ge2": {"Vzz_1e21_V_per_m2": -1.34, "asymmetry": 0.02, "isotope": "73Ge", "quadrupole_coupling_size_MHz": 6.34, "highest_NQR_line_MHz": 1.06}, "Si": {"Vzz_1e21_V_per_m2": -6.4, "asymmetry": 0.0}}}, "structure": {"cell": {"a": 4.528, "c": 11.324}, "sites": [["Sr", "2g", 0, 0.5, 0.2573], ["Mg", "1a", 0, 0, 0], ["Mg", "1b", 0.5, 0.5, 0], ["Mg", "2g", 0, 0.5, 0.6311], ["Ge", "1c", 0.5, 0.5, 0.5], ["Ge", "2g", 0, 0.5, 0.8617], ["Si", "1d", 0, 0, 0.5]], "relaxed_in": "r²SCAN", "starting_structure": "a calculated one from the Alexandria database"}, "ground_state": {"method": "r²SCAN", "program": "dft", "energy_above_hull_meV_per_atom": 58, "magnetic_order": "none"}, "notes_on_the_results": {"notes": ["At Sr, Ge1, Ge2 and Si, a coarser mesh of k-points may change the gradient by up to a quarter, or by 0.04 × 10²¹ V/m² where it is small."]}, "run_times": {"this_property": ["r²SCAN single point with electric field gradients (10 atoms, 1,620 k-points): 22 s on 16 vCPUs (AMD EPYC).", "r²SCAN single point with electric field gradients (10 atoms, 784 k-points): 39 s on 4 vCPUs (AMD EPYC).", "Together these used 8.5 vCPU-minutes."]}}